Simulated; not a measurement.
{"what": "Modifying a surface, as before an etch: O replaced by 2 F, on a rearranged form of fluorinated monoclinic HfO₂(-111), with F", "coverage": "1 exchange in the cell, which is 0.8 per nm², or 1/3 for each (1×1) cell of the unreconstructed face", "series": "The coverage changes, through 1, 2, 3, 4 and 6 in the cell.", "method": "Plane-wave PAW DFT in our DFT code, with a smooth cutoff centred on 570 eV, a Γ-centred 2×2 mesh, a dipole correction, and Gaussian smearing of 0.02 eV, extrapolated to zero. Slabs and gases were relaxed in r²SCAN+rVV10. RPBE, rev-vdW-DF2 and HSE06 are single points on the r²SCAN+rVV10 structures and lattice, and of those only rev-vdW-DF2 has dispersion. The cell keeps the untreated lattice, so a modified layer can be strained. Energies have no zero-point, thermal or spin–orbit terms, and none is a barrier. Each slab's energy had a search for lower electronic states, spin-polarised ones included (a lighter one in HSE06). Each gas is the lowest of a few shapes, in each functional's own lowest spin, which needn't be the measured ground state.", "starting_surface": "Hf₃₆F₄₈O₄₈, over 131.0 Å². The slab was cut from the bulk crystal, with 3 trilayers, of which the lowest is held. Some of the top layer's O were each exchanged for two F, at places that were sought with the learned potential PET-MAD and ranked in r²SCAN+rVV10. That layer is an oxyfluoride, with about a quarter of the F below the surface. Its back has the same ending, which is held too. All that, and any count in its name, describes the surface as it was first made. A further search with nothing added, on learned potentials and then in DFT, found a rearranged form, which is the start here. Its energy against the first, in eV a cell, is -1.99 in r²SCAN+rVV10, -4.45 in RPBE and -2.62 in rev-vdW-DF2. Back bonds broken: 9 Hf–O and 16 Hf–F. New ones: 8 Hf–F and 11 Hf–O. Some F has gone into the slab, down to 2.5 Å under the first form's top cation. Atoms other than H, N, O, S and halogens that lie over 1.2 Å from the first places that they best match: 1 Hf (up to 6.4 Å; 1 lifted, by up to 2.9). Its top, from which heights count, lies 2.3 Å above the first form's. A real surface needn't have this form.", "search": "Basin hopping with short anneals, on the learned potentials PET-MAD-XS and PET-MAD-S (1.6), which have no spin, tried 5,514 structures, with the added atoms on the surface, in its bonds and beneath it. The lowest from a search that began on the surface as it was first made was a start and a candidate too. The lowest structures on like materials were also tried here, first on a learned potential. The surface's own atoms could move, but none was added or lost beyond the exchange, which fixes only the net composition. A structure didn't count if a molecule had come off, if two like added atoms had bonded, if one lay among the held atoms, or if it stood over 6 Å above the starting top. DFT calculated 17 of them and relaxed 16, with PET-MAD-S choosing the optimiser's steps. The lowest in this cell needn't be the real surface's form, nor one that it can reach.", "known_errors": "This surface's values haven't been checked against measurements. On elemental metals, r²SCAN+rVV10 overbound 14 measured adatoms by a mean 12% of their bonds (0.41 eV), and RPBE erred by 5%. Against nine measured enthalpies of reactions among main-group gases, the bare electronic energies were off by a mean 2% (0.16 eV) in r²SCAN+rVV10, 8% in RPBE, 5% in rev-vdW-DF2 and 2% in HSE06. Against four of tungsten's fluorides, which also lack spin–orbit coupling, r²SCAN+rVV10 overbound by a mean 7% (0.9 eV). Removal energies haven't been checked against measurements, and aren't etch rates. They can jump by several eV between coverages, with how well the hole heals. Of about 1,600 whose remaining atoms another calculation also reached, a fifth were over 10% lower with the rest in its lowest known form. RPBE's removal energies can be far below the others'. In one test each on Si, TiN and HfO₂, relaxing the slabs in RPBE at its own volume raised them by 1, 5 and 19% (up to 0.65 eV), which closed under a fifth of that difference. A second search, twice as hard and from another seed, ended over 0.05 eV a cell above or below the first in 3 of 78 plain overlayers, and in 33 of 76 rebuilt layers. Those 33 differed by a median 3% of the mean reaction energy (0.04 eV), and four by over 10%. On the same structures and one k-point, VASP differed from our DFT code by a mean 0.7% in both 173 reaction energies (0.01 eV) and 100 removal energies (0.03 eV). Lower structures can still have been missed. A rebuilt layer's shift of levels depends on the structure that its search ended in, which all the methods share. In 76 such layers a second search moved it by a mean 22% (0.24 eV) in r²SCAN+rVV10, and by up to 2 eV, with a change of sign. It moved 78 plain overlayers' shifts by a mean 4%, and seven of those by 0.05 to 0.5 eV.", "lowest_structure_in_r²SCAN+rVV10": "Back bonds broken in the cell, besides those of the atoms that were exchanged: 1. Added atoms that lie beneath a neighbour: 1. Atoms other than H, N, O, S and halogens that lie over 1.2 Å from the starting places that they best match: 1 Hf (up to 2.7 Å).", "reaction_energies_eV (negative is downhill)": [{"reaction": "O(surface) + 2 HF(g) → 2 F(surface) + H₂O(g)", "mean_from_the_starting_surface": {"r²SCAN+rVV10": -1.31, "RPBE": -1.08, "rev-vdW-DF2": -1.12, "HSE06": -1.19}, "methods_on_its_sign": "they agree"}, {"reaction": "O(surface) + F₂(g) → 2 F(surface) + 1/2 O₂(g)", "mean_from_the_starting_surface": {"r²SCAN+rVV10": -4.45, "RPBE": -4.11, "rev-vdW-DF2": -4.11, "HSE06": -4.39}, "methods_on_its_sign": "they agree"}], "taking_off_an_atom": {"about": "The energy to take one atom of the surface into the gas, alone or with ligands from within 5 Å. PET-MAD-S ranked up to 12 unlike atoms that have enough within that reach, mostly with only their own and the nearest others, and DFT relaxed what the easiest of those left behind. That had no further search, so each value is an upper bound on its reaction's energy in this cell. A lone atom was taken from a modified site. Bonds and moves are net changes, since a like atom can drop into the hole. Only these products were tried.", "from_this_surface": [{"leaves_as": "HfF₄(g)", "its_unpaired_electrons_in_r²SCAN+rVV10": 0, "energy_eV": {"r²SCAN+rVV10": 2.74, "RPBE": 1.17, "rev-vdW-DF2": 2.22, "HSE06": 2.03}, "methods_on_the_sign": "they agree", "bonds_cut": {"Hf–F": 3}, "its_ligands": "It had 4 of its 4 ligands already.", "atoms_tried": 4, "largest_move_of_the_rest_Å": 0.3}]}, "the_modified_layer": {"about": "All in r²SCAN+rVV10, as means over each group. For the surface's own atoms, two numbers are the values before and after the modification. Bonds are judged by distance. A back bond joins two of the starting surface's atoms, other than H and terminal groups, and counts as broken once it's 25% longer or another atom has gone into it. ICOHP (more negative for a stronger covalent bond, and not a bond energy) and the bond order ICOBI come from our DFT code's own, still provisional projection, and compare only between bonds of the same elements. Bader's charges are left out where their basins are in doubt. Löwdin's depend on the projection, and show only trends. The starting surface already has atoms like the added ones, so which count as added, here and in the structure, goes only by matching their places, and differs from the net change. That also counts any contact that has only slipped across our limit for a bond, with hardly a move.", "added_atoms": [{"atoms": "1 F, bonded to 3 Hf", "height_over_those_Å": 1.22, "Bader_charge_e": -0.75, "Löwdin_charge_e": -0.43, "F–Hf": {"length_Å": 2.302, "range_Å": [2.11, 2.55], "ICOHP_eV": -2.64, "ICOBI": 0.28}}, {"atoms": "1 F, bonded to 3 Hf, with at least one of those over 0.6 Å above it", "height_over_those_Å": -0.29, "Bader_charge_e": -0.8, "Löwdin_charge_e": -0.47, "F–Hf": {"length_Å": 2.312, "range_Å": [2.14, 2.49], "ICOHP_eV": -2.62, "ICOBI": 0.26}}], "net_change_in_the_count_of_F_atoms, by_their_bonds_to_atoms_other_than_H": {"F with 1": -1, "F with 3": 3}, "lowest_and_highest_added_atom_over_the_starting_top_Å": [-5.75, -3.16], "mean_distance_to_the_nearest_like_added_atom_Å": {"F": 4.26}, "the_surface's_atoms": [{"atoms": "4 Hf, bonded to 1 F of the added atoms", "rise_Å": 0.02, "Bader_charge_e": [2.76, 2.79], "change_of_Löwdin_charge_e": 0.04, "back_bonds_an_atom": {"before": 7.0, "kept": 6.5, "lost_in_the_exchange": 0.5}, "kept_back_bonds": {"to": "F, O", "length_Å": [2.152, 2.147], "ICOHP_eV": [-4.14, -4.22], "ICOBI": [0.47, 0.484]}}, {"atoms": "1 Hf, bonded to 2 F of the added atoms", "rise_Å": 0.35, "Bader_charge_e": [2.79, 2.82], "change_of_Löwdin_charge_e": 0.06, "back_bonds_an_atom": {"before": 6.0, "kept": 5.0, "lost_in_the_exchange": 1.0}, "kept_back_bonds": {"to": "F, O", "length_Å": [2.157, 2.177], "ICOHP_eV": [-3.96, -3.85], "ICOBI": [0.442, 0.431]}}], "broken_back_bonds_in_the_cell": 1}, "levels_eV": {"about": "The edges are the highest filled and lowest empty levels on the mesh, from the vacuum over the top face. The whole slab's are often states of its untreated back, so the upper half's take only levels with a third or more of their weight above about the starting slab's middle, and can jump by 1 eV or more as a level crosses that share. They are a thin slab's, which may be surface states, and aren't the bulk's ionisation energy or electron affinity.", "edges": {"r²SCAN+rVV10": {"before": {"whole_slab": [-9.97, -5.12], "upper_half": [-9.97, -4.01]}, "after": {"whole_slab": [-10.32, -5.56], "upper_half": [-10.32, -4.38]}}, "HSE06": {"before": {"whole_slab": [-10.9, -4.87], "upper_half": [-10.9, -3.67]}, "after": {"whole_slab": [-11.26, -5.31], "upper_half": [-11.26, -4.13]}}}, "rise_of_the_vacuum_level_over_the_held_atoms'_potential": {"r²SCAN+rVV10": 0.46, "RPBE": 0.43, "rev-vdW-DF2": 0.44, "HSE06": 0.46}}, "other_structures": {"others_that_r²SCAN+rVV10_relaxed_to_within_0.01_to_0.2_eV_a_cell": 2, "some_with_other_sites_or_bonds (which needn't be the next lowest)": [{"r²SCAN+rVV10_energy_above_this_one_eV_a_cell": 0.02, "added_atoms": "1 F bonded to 2 Hf; 1 F bonded to 3 Hf, with at least one of those over 0.6 Å above it. Broken bonds of the surface's own: 0."}, {"r²SCAN+rVV10_energy_above_this_one_eV_a_cell": 0.28, "added_atoms": "1 F bonded to 2 Hf; 1 F bonded to 3 Hf. Broken bonds of the surface's own: 0. New ones: 1."}]}, "structure": {"about": "Relaxed in r²SCAN+rVV10, in Cartesian Å, and without its 51 deepest atoms.", "cell": [[11.87, 0.0, 0.0], [-4.945, 11.033, 0.0], [0.0, 0.0, 30.0]], "added": ["F -2.88 10.85 11.94", "F 0.42 10.14 9.36"], "others": ["F 5.07 9.31 15.12", "F 7.29 7.35 14.83", "F -4.07 10.24 14.62", "Hf 6.58 8.91 14.06", "F 4.36 0.08 13.23", "F -1.47 3.64 13.18", "F 5.27 7.67 12.83", "F 5.04 3.51 12.80", "F 5.85 10.32 12.53", "F 7.90 8.58 12.31", "F 1.57 4.88 12.28", "F 8.03 3.24 11.96", "F 2.22 7.40 11.78", "F 1.09 9.90 11.70", "F 0.29 2.47 11.67", "F 6.67 6.04 11.67", "F 9.41 5.39 11.43", "Hf 4.23 0.02 11.38", "O 3.21 1.84 11.35", "Hf -1.54 3.49 11.33", "O 3.93 5.35 11.09", "O 4.03 9.03 11.04", "Hf 4.44 3.36 11.04", "F -1.45 9.09 11.04", "O 9.59 1.57 11.00", "Hf 4.89 7.10 10.92", "O 5.68 1.52 10.89", "Hf 5.16 10.68 10.65", "Hf 1.85 5.68 10.58", "Hf -3.48 9.40 10.53", "F -0.14 4.84 10.45", "Hf 7.58 2.00 10.43", "F 6.36 8.70 10.40", "Hf 2.20 8.99 10.27", "Hf 1.53 1.66 10.26", "O 0.21 0.07 10.25", "Hf 7.86 5.59 10.12", "F 6.32 3.89 10.12", "O 7.96 0.01 9.88", "F 0.76 7.50 9.88", "O 2.39 3.70 9.83", "O -3.24 7.42 9.77", "O 8.79 3.69 9.63", "O -2.26 11.00 9.60", "O 3.23 7.20 9.56", "F -0.33 2.59 9.33", "O 6.02 6.37 9.32", "F 4.48 2.81 8.68", "O 5.11 10.23 8.62", "F -1.20 6.45 8.56", "O 7.21 1.94 8.31", "O -3.94 9.33 8.25", "O 1.57 5.57 8.25", "O 1.71 1.86 8.09", "O 2.37 9.20 8.08", "O 8.05 5.55 7.98", "Hf 8.37 0.08 7.78", "Hf 2.68 3.81 7.77", "Hf -2.88 7.51 7.74", "O -1.53 9.04 7.59", "O 9.62 1.70 7.58", "O 4.01 5.32 7.56", "Hf -2.67 10.87 7.54", "Hf 2.90 7.15 7.52", "Hf 8.53 3.52 7.52", "Hf 5.96 5.99 7.32", "O 4.24 0.42 7.29", "Hf 0.37 9.64 7.28", "O -1.39 4.08 7.28", "Hf -0.31 2.27 7.25", "O 4.84 7.77 7.24", "Hf 6.14 9.33 7.10", "Hf -0.11 5.63 7.04", "Hf 5.53 1.94 7.03", "O 6.47 3.93 6.82", "O 0.86 7.61 6.80", "O 0.21 0.28 6.79", "O 7.25 7.56 6.51", "O 6.61 0.19 6.47", "O 0.98 3.84 6.46"]}, "run_times": ["r²SCAN+rVV10 relaxation of the starting surface in our DFT code, with other functionals' single points, 2 runs (132 atoms): 1,160 to 6,216 s each on 16 vCPUs (AMD EPYC, Intel Xeon).", "r²SCAN+rVV10 relaxations of a gas in our DFT code, with other functionals' single points, 5 runs (2 to 5 atoms): 143 to 1,851 s each on 8 vCPUs (AMD EPYC).", "r²SCAN+rVV10 relaxations with the treatment undone, in our DFT code (132 atoms): 776 s on 16 vCPUs (Intel Xeon).", "HSE06 single points in our DFT code, from r²SCAN+rVV10's states, 2 runs (132 to 133 atoms): 4,507 to 7,225 s each on 32 vCPUs (AMD EPYC 9755, Intel Xeon).", "basin hopping on the learned potentials PET-MAD-XS and PET-MAD-S (1.6), 2 runs (133 atoms): 1,528 to 1,666 s each on 16 vCPUs (AMD EPYC, Intel Xeon).", "r²SCAN+rVV10 relaxations of a coverage's candidates in our DFT code, with other functionals' single points (133 atoms): 14,538 s on 16 vCPUs (Intel Xeon).", "relaxations with a learned potential, and not DFT (133 atoms): 2 s on one shared H100.", "r²SCAN+rVV10 relaxations of the surfaces that products leave behind, in our DFT code, with other functionals' single points (128 atoms): 2,886 s on 16 vCPUs (Intel Xeon)."]}